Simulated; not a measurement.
{"formula": "CsAgNpCl6", "space_group": "Imma", "property": "orbital make-up of the electronic states", "method": {"name": "r²SCAN+U (U = 1 eV on Np), with Löwdin's projections of the states", "program": "dft", "known_error": "We haven't tested it with a U on an f shell, and without a U another choice of orbitals often changes a share by 10 to 60% of itself, and typically moves a centre by 0.1 eV, or by 0.3 for an early metal's d and 0.7 for a metal's p."}, "notes": ["The DFT code projects the states on free atoms' orbitals, made orthogonal by Löwdin's method, and our own script averages over energy, so counts and shares are approximate.", "A shell's centre is the mean energy of the middle 80% of its filled states, over all its element's atoms, and its marks are the means around their 10% and 90% points. Its count includes its share of the bonds, so a formally empty shell has one too.", "Energies are from the valence-band top, and states are counted down to −12 eV, or −17 for Cs 5p, Np 6d and Cl 3p. A shell may have gaps between its marks, so its centre is a mean and needn't be a level. Weight in a distant band can pull a mark far out, and the centre too.", "The U lowers the filled states of the shell that it acts on and raises the empty ones, so these figures depend on its size.", "In reality the 5f states of Np are much changed by spin–orbit coupling and by correlation, which are left out, so their figures are only a rough guide.", "The shares of the highest filled and the lowest empty state are means over any states that are degenerate with them. Those within 0.3 eV can differ, since a flatter band nearby can outweigh that state.", "The rest of the states lies in shells that aren't named, such as most elements' outer s, or in no orbital, as between the atoms. Most metals' empty p shells aren't projected on, so their neighbours' counts and shares take in part of that weight.", "The empty d shell of Cs isn't projected on, so the other atoms' shares take in part of that weight.", "The d shell of Np is wide enough to take in part of the neighbours' states, so its weight in the filled states can be too high.", "These states are calculated without spin–orbit coupling, which would split Cs 5p.", "The remaining notes are on the crystal's structure and ground state.", "The ground state's moments on neptunium are the spins alone, without the orbital moments that spin–orbit coupling brings. The real moments on neptunium, and their order, may be quite different, or they may vanish.", "r²SCAN+U can choose the wrong magnetic order, or give one to a crystal that really has none."], "caution": "The crystal's structure or ground state is in some doubt; see the notes after the results.", "structure": {"cell": {"a": 8.611, "b": 10.529, "c": 14.266}, "sites": [["Cs", "4e", 0, 0.25, 0.5653], ["Ag", "4c", 0.25, 0.25, 0.25], ["Np", "4a", 0, 0, 0], ["Cl", "4e", 0, 0.25, 0.0487], ["Cl", "4e", 0, 0.25, 0.3258], ["Cl", "16j", 0.2118, 0.0316, 0.8753]], "relaxed_in": "r²SCAN+U (U = 1 eV on Np)", "starting_structure": "a calculated one from the Alexandria database"}, "values": {"filled_shells": {"Cs 5p": {"electrons_per_atom": 6.0, "centre_eV": -7.32, "lower_mark_eV": -7.3, "upper_mark_eV": -7.3}, "Ag 4d": {"electrons_per_atom": 9.9, "centre_eV": -1.76, "lower_mark_eV": -3.2, "upper_mark_eV": -0.5}, "Np 6d": {"electrons_per_atom": 2.1, "centre_eV": null, "lower_mark_eV": null, "upper_mark_eV": -2.5}, "Np 5f": {"electrons_per_atom": 3.8, "centre_eV": -1.8, "lower_mark_eV": -2.8, "upper_mark_eV": -1.0}, "Cl 3p": {"electrons_per_atom": 5.4, "centre_eV": -2.55, "lower_mark_eV": -3.8, "upper_mark_eV": -1.3}}, "shares_within_0.3_eV_of_the_valence_band_top_percent": {"Ag 4d": 50, "Cl 3p": 31, "Np 5f": 2, "Np 6d": 1, "the rest": 16}, "shares_within_0.3_eV_of_the_conduction_band_bottom_percent": {"Np 5f": 84, "Cl 3p": 14, "the rest": 2}, "shares_of_the_highest_filled_state_percent": {"Ag 4d": 46, "Cl 3p": 36, "Np 5f": 4, "the rest": 14}, "shares_of_the_lowest_empty_state_percent": {"Np 5f": 92, "Cl 3p": 5, "the rest": 2}, "other_spins_edge_below_the_valence_band_top_eV": 0.08, "other_spins_edge_above_the_conduction_band_bottom_eV": 0.8, "top_and_bottom_have_opposite_spins": false}, "ground_state": {"method": "r²SCAN+U", "program": "dft", "energy_above_hull_meV_per_atom": 78, "magnetic_order": "ferromagnetic", "kind_of_order_is_decided_in_this_method": false}, "notes_on_the_results": {"notes": ["Part of Np 6d lies far down, among the s bands, which pull its lower mark down to −14.9 eV, and can pull its centre too, which comes out at −5.44 eV, so neither is given as a value.", "The highest energy at which Cs 5p holds most of the states is −7.26 eV, and the next band begins 2.25 eV above that.", "The remaining notes are on the crystal's structure and ground state.", "The magnetic order is undecided, since the lowest states are too close to rank with confidence.", "The electrons with a U may settle in several states, and this is the lowest that a search found in this cell."]}, "run_times": {"this_property": ["r²SCAN+U single point with density of states (18 atoms, 4×4×4 k-mesh, 9×9×9 k-mesh for the density of states, spin-polarised): 3.7 min on 16 vCPUs (Intel Xeon)."]}}